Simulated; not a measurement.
{"material": "amorphous Ga₂Sn₂O₇ on monolayer WSe₂", "family": "amorphous insulators on monolayer channels", "design": {"channel": "WSe2", "host": "Ga", "guest": "Sn", "share": 0.5, "nitrogen": 0}, "what": "one periodic stack of amorphous Ga₂Sn₂O₇ and monolayer WSe₂, with two interfaces", "formula": "Ga24Sn24W12H8O88Se24", "method": "A stack is periodic, with one perfect trigonal prismatic sheet of 12 formula units between the two faces of a film of the insulator. The film was melted and quenched alone by the learned potential PET-MAD, with every mass set to 25 u, and four hydrogens on each face, which extra anions balance (two H₂O in an oxide). Restraints kept it within 21 Å, the anions apart, and each hydrogen on an anion near its face. That potential, with D3's dispersion, laid the sheet on the film and set the stack's height. Then r²SCAN+rVV10 relaxed its atoms for up to about eight steps at Γ, and r²SCAN at one other k-point lined up the sheet and the film's middle by the potentials at their atoms. The insulator's edges are medians over 6 cells of the glass alone, which PET-MAD quenched and r²SCAN relaxed. They are from PBE0 with 1/ε∞ of exact exchange, in one snapshot of PET-MAD's zero-point and 300 K vibrations. The sheet is cut from the 2H crystal, as r²SCAN+rVV10 relaxes that. Its edges are the free sheet's in HSE06, each moved as spin–orbit coupling moves r²SCAN's. The code is our DFT code, but for the crystal, the spin–orbit shifts and the glass's ε∞, which are VASP's.", "check_against_measurements": {"summary": "This method failed its check, against 20 barriers for holes by photoemission on MoS₂ and WS₂ of one or more layers. A change of insulator was 1.31 eV off (root mean square), where 0.5 was allowed and predicting no change gives 1.28. The values were 1.0 eV off, and the worst, one each of TiO₂ and ZnO, 2.5 eV. Three changes of channel on silica were 0.95 eV off, against 0.57. Six conduction edges by internal photoemission were from 0.4 eV too low to 1.4 eV too high. These figures are from before hydrogen was tethered to the anions in the melt. The channel's gap, which the barrier for electrons subtracts, is unchecked, as are the density, the permittivity and the bonds.", "properties": {}}, "caveats": ["The barriers rest on the dipoles of the film's faces, which the potential and the assumed amount of hydrogen set, and the standard errors leave that out. The potential feels no long-range field, and nothing keeps a film unpolarised. So a stack's barriers are for the film's middle, between faces whose own can differ by 2 eV. An insulator that is grown on a sheet may meet it quite differently, and its screening of the sheet's gap isn't included.", "A stack has a gap if r²SCAN gives it over 0.3 eV at its one k-point. The others are averaged in, and the mean is unsound if they are the majority.", "By our own rule, a cell is partly crystallised if its cations' strongest Bragg peak is over half a perfect crystal's. Glassy ones have 0.15 to 0.4 of it, and some lie between.", "The hybrid's gaps of these glasses can miss those of real films by about 2 eV either way. Silica's is 9.9 eV against a measured 8.9 (Afanas'ev and Stesmans, 2000).", "The quick quench leaves defects in some films, such as molecules of water, or silicon with under four anions."], "this_stack": {"electron_barrier_ev": -1.922, "hole_barrier_ev": 3.537, "r2scan_gap_at_one_k_point_ev": 0.387}, "mean_of_all_stacks": {"electron_barrier_ev": -1.832, "hole_barrier_ev": 3.447, "percent_with_a_gap": 56.25}, "partly_crystallised": false, "strongest_bragg_peak_of_the_cations": 0.211, "closest_pair_across_without_hydrogen": {"atoms": "Se–O", "angstrom": 3.03}, "hydrogens_on_no_anion": 0, "oxygens_with_two_or_more_hydrogens": 1, "quench_ps": 14.7, "structure_from_learned_potential": {"lattice_angstrom": [[11.424, 0.0, 0.0], [-5.712, 9.894, 0.0], [0.0, 0.0, 25.177]], "sites_fractional": [["W", 0.1455, 0.6619, 0.064], ["Se", 0.8132, 0.3305, 0.9987], ["Se", 0.8126, 0.3289, 0.1309], ["W", 0.3129, 0.997, 0.0636], ["Se", 0.9785, 0.663, 0.999], ["Se", 0.9801, 0.6632, 0.1308], ["W", 0.1455, 0.1615, 0.064], ["Se", 0.8124, 0.8287, 0.9987], ["Se", 0.8134, 0.8302, 0.1311], ["W", 0.3134, 0.4964, 0.0646], ["Se", 0.9795, 0.163, 0.9982], ["Se", 0.9801, 0.163, 0.1306], ["W", 0.4815, 0.8304, 0.0641], ["Se", 0.1475, 0.4956, 0.9986], ["Se", 0.1468, 0.4967, 0.1305], ["W", 0.4784, 0.3281, 0.0651], ["Se", 0.1455, 0.9953, 0.9977], ["Se", 0.1472, 0.9967, 0.1306], ["W", 0.6459, 0.6633, 0.0654], ["Se", 0.3133, 0.3293, 0.9984], ["Se", 0.3112, 0.3283, 0.13], ["W", 0.8133, 0.9964, 0.0646], ["Se", 0.4806, 0.6626, 0.9984], ["Se", 0.4792, 0.6644, 0.1304], ["W", 0.6464, 0.1627, 0.0645], ["Se", 0.3141, 0.8287, 0.9984], ["Se", 0.3123, 0.8298, 0.1286], ["W", 0.8123, 0.4959, 0.0652], ["Se", 0.4806, 0.1636, 0.998], ["Se", 0.4789, 0.1615, 0.1303], ["W", 0.9797, 0.8302, 0.0647], ["Se", 0.6445, 0.4954, 0.0003], ["Se", 0.6449, 0.4955, 0.1313], ["W", 0.9796, 0.3295, 0.0646], ["Se", 0.6476, 0.997, 0.998], ["Se", 0.6464, 0.9962, 0.1307], ["O", 0.5772, 0.0878, 0.4831], ["O", 0.6911, 0.6671, 0.3901], ["O", 0.6554, 0.7686, 0.28], ["O", 0.7513, 0.526, 0.8919], ["O", 0.7385, 0.1732, 0.4035], ["O", 0.511, 0.0543, 0.8617], ["Sn", 0.5058, 0.5873, 0.2966], ["Sn", 0.0667, 0.1669, 0.6332], ["Ga", 0.8989, 0.4402, 0.7763], ["O", 0.4952, 0.2271, 0.3759], ["O", 0.6659, 0.9042, 0.4036], ["O", 0.8547, 0.3908, 0.4793], ["Ga", 0.2284, 0.9537, 0.6241], ["O", 0.8411, 0.2443, 0.6463], ["O", 0.1182, 0.7766, 0.6033], ["Sn", 0.6483, 0.633, 0.6054], ["O", 0.2023, 0.6723, 0.7104], ["O", 0.1898, 0.6935, 0.5047], ["O", 0.2653, 0.0918, 0.8225], ["Sn", 0.1711, 0.879, 0.3645], ["Ga", 0.9419, 0.1982, 0.7595], ["O", 0.1019, 0.3125, 0.5694], ["Ga", 0.1768, 0.6818, 0.8396], ["Sn", 0.713, 0.0562, 0.6651], ["Ga", 0.4401, 0.1324, 0.6958], ["Ga", 0.892, 0.2331, 0.3609], ["O", 0.2022, 0.0944, 0.3718], ["O", 0.6702, 0.0203, 0.5825], ["O", 0.016, 0.7396, 0.3169], ["Ga", 0.9752, 0.5631, 0.344], ["O", 0.3411, 0.4588, 0.524], ["O", 0.3956, 0.3899, 0.4241], ["O", 0.1023, 0.6666, 0.3978], ["Sn", 0.7198, 0.9295, 0.3254], ["O", 0.4137, 0.8219, 0.2453], ["O", 0.0132, 0.8544, 0.8471], ["O", 0.864, 0.7701, 0.5927], ["O", 0.7852, 0.4092, 0.7178], ["O", 0.403, 0.4011, 0.8347], ["O", 0.2901, 0.2389, 0.2623], ["O", 0.2725, 0.8389, 0.7933], ["O", 0.5856, 0.6575, 0.8465], ["Ga", 0.4012, 0.4118, 0.6963], ["O", 0.8714, 0.1516, 0.5086], ["Sn", 0.064, 0.0249, 0.8084], ["Sn", 0.2814, 0.4747, 0.5984], ["O", 0.8192, 0.8735, 0.4879], ["O", 0.5615, 0.1735, 0.6418], ["Sn", 0.0704, 0.2647, 0.4894], ["O", 0.7244, 0.7183, 0.6812], ["Ga", 0.7386, 0.4589, 0.5097], ["O", 0.8188, 0.3076, 0.8267], ["Sn", 0.8081, 0.9659, 0.5527], ["O", 0.142, 0.4633, 0.4677], ["Ga", 0.1918, 0.0829, 0.5339], ["Sn", 0.7478, 0.348, 0.6307], ["O", 0.3027, 0.9843, 0.3059], ["O", 0.3094, 0.9511, 0.6853], ["O", 0.4322, 0.828, 0.4673], ["O", 0.5249, 0.1565, 0.256], ["O", 0.38, 0.6155, 0.3403], ["Sn", 0.4133, 0.5937, 0.8076], ["Sn", 0.3078, 0.8987, 0.4944], ["O", 0.3183, 0.1216, 0.591], ["Sn", 0.728, 0.5529, 0.7127], ["O", 0.0157, 0.5332, 0.8956], ["O", 0.3567, 0.6753, 0.5723], ["O", 0.6182, 0.4189, 0.4545], ["O", 0.2588, 0.3185, 0.6451], ["O", 0.4008, 0.9469, 0.5676], ["Ga", 0.3353, 0.9733, 0.8434], ["O", 0.6293, 0.5319, 0.5387], ["Ga", 0.4961, 0.4815, 0.4841], ["O", 0.2573, 0.5828, 0.8462], ["O", 0.4614, 0.5455, 0.6401], ["O", 0.6316, 0.7869, 0.576], ["Ga", 0.1752, 0.4936, 0.7175], ["O", 0.9078, 0.6249, 0.5004], ["Ga", 0.9876, 0.7582, 0.5497], ["Ga", 0.9637, 0.7419, 0.7871], ["O", 0.0399, 0.1675, 0.7109], ["O", 0.3329, 0.9527, 0.4153], ["O", 0.9112, 0.5121, 0.6029], ["Sn", 0.6181, 0.505, 0.8346], ["O", 0.8384, 0.1169, 0.3049], ["Ga", 0.5029, 0.8506, 0.5906], ["O", 0.5713, 0.3075, 0.8128], ["O", 0.7862, 0.607, 0.7878], ["O", 0.1346, 0.9036, 0.5166], ["O", 0.1391, 0.4877, 0.6454], ["Ga", 0.4915, 0.1425, 0.5616], ["Sn", 0.6385, 0.1673, 0.8051], ["O", 0.2048, 0.8301, 0.8884], ["Sn", 0.0599, 0.6209, 0.6519], ["O", 0.9456, 0.6868, 0.696], ["Ga", 0.7586, 0.2046, 0.4767], ["O", 0.5222, 0.8924, 0.6659], ["O", 0.1758, 0.1702, 0.4751], ["O", 0.3724, 0.2358, 0.7222], ["O", 0.3084, 0.47, 0.7431], ["O", 0.5472, 0.49, 0.7454], ["O", 0.4987, 0.0639, 0.7502], ["Ga", 0.6797, 0.7765, 0.4429], ["Ga", 0.6299, 0.4653, 0.384], ["O", 0.0175, 0.8639, 0.4111], ["O", 0.754, 0.1066, 0.7469], ["O", 0.5443, 0.9565, 0.3334], ["O", 0.8868, 0.9148, 0.3455], ["Sn", 0.9193, 0.8547, 0.6697], ["O", 0.1014, 0.0001, 0.6504], ["O", 0.5135, 0.6484, 0.4666], ["O", 0.8541, 0.9956, 0.6404], ["Sn", 0.3475, 0.2003, 0.4274], ["Ga", 0.8714, 0.7417, 0.364], ["Sn", 0.5478, 0.9926, 0.4121], ["O", 0.0197, 0.3873, 0.754], ["Sn", 0.4201, 0.2071, 0.303], ["O", 0.0201, 0.6173, 0.7972], ["Ga", 0.0199, 0.0331, 0.394], ["Ga", 0.3943, 0.2621, 0.7954], ["O", 0.001, 0.1846, 0.4092], ["O", 0.6581, 0.4683, 0.6413], ["O", 0.024, 0.0607, 0.5617], ["O", 0.9808, 0.4106, 0.3448], ["Sn", 0.3852, 0.8476, 0.7291], ["O", 0.6625, 0.3002, 0.5543], ["O", 0.9736, 0.8914, 0.7493], ["O", 0.472, 0.7612, 0.7655], ["O", 0.9956, 0.1452, 0.8206], ["Sn", 0.0283, 0.5599, 0.464], ["O", 0.5385, 0.4372, 0.319], ["Sn", 0.3372, 0.6304, 0.4916], ["O", 0.4275, 0.5056, 0.2274], ["O", 0.8141, 0.5476, 0.3658], ["O", 0.3691, 0.1194, 0.4961], ["Ga", 0.4527, 0.9791, 0.2773], ["H", 0.2108, 0.2129, 0.2838], ["H", 0.371, 0.409, 0.2344], ["H", 0.3645, 0.6783, 0.3197], ["H", 0.3458, 0.7948, 0.2181], ["H", 0.9262, 0.5237, 0.8902], ["H", 0.1224, 0.8383, 0.8806], ["H", 0.0043, 0.4466, 0.8852], ["H", 0.7879, 0.6176, 0.9046]]}, "structure_after_r2scan": {"lattice_angstrom": [[11.424, 0.0, 0.0], [-5.712, 9.894, 0.0], [0.0, 0.0, 25.177]], "sites_fractional": [["W", 0.1235, 0.7072, 0.0797], ["Se", 0.7909, 0.3733, 0.0137], ["Se", 0.7894, 0.3734, 0.1465], ["W", 0.2905, 0.0418, 0.0791], ["Se", 0.9574, 0.707, 0.0131], ["Se", 0.9567, 0.7069, 0.1461], ["W", 0.1232, 0.207, 0.0793], ["Se", 0.7906, 0.8746, 0.0133], ["Se", 0.7905, 0.8739, 0.1463], ["W", 0.2915, 0.5409, 0.0797], ["Se", 0.9564, 0.2078, 0.0135], ["Se", 0.9575, 0.2071, 0.1463], ["W", 0.4576, 0.8735, 0.0796], ["Se", 0.1245, 0.5406, 0.0142], ["Se", 0.125, 0.5414, 0.1465], ["W", 0.4563, 0.3738, 0.0788], ["Se", 0.1231, 0.0403, 0.0129], ["Se", 0.1237, 0.0408, 0.1458], ["W", 0.6239, 0.7081, 0.0796], ["Se", 0.2896, 0.3741, 0.0127], ["Se", 0.2901, 0.3735, 0.1452], ["W", 0.7904, 0.0407, 0.0799], ["Se", 0.4572, 0.7073, 0.0129], ["Se", 0.4579, 0.7068, 0.146], ["W", 0.6232, 0.2069, 0.0797], ["Se", 0.2908, 0.8741, 0.0135], ["Se", 0.2906, 0.8756, 0.1453], ["W", 0.7906, 0.5403, 0.0797], ["Se", 0.4575, 0.2074, 0.0126], ["Se", 0.4565, 0.2089, 0.1451], ["W", 0.9568, 0.8737, 0.0796], ["Se", 0.6242, 0.5417, 0.0134], ["Se", 0.6229, 0.5402, 0.1456], ["W", 0.9571, 0.3741, 0.0803], ["Se", 0.6238, 0.0405, 0.0133], ["Se", 0.6233, 0.0401, 0.1461], ["O", 0.5851, 0.0799, 0.4802], ["O", 0.6775, 0.6532, 0.3774], ["O", 0.6397, 0.7583, 0.2786], ["O", 0.7308, 0.4876, 0.8934], ["O", 0.7451, 0.1687, 0.4004], ["O", 0.5214, 0.0462, 0.855], ["Sn", 0.5103, 0.5865, 0.3136], ["Sn", 0.0755, 0.1564, 0.6275], ["Ga", 0.9101, 0.4346, 0.7715], ["O", 0.501, 0.2184, 0.3711], ["O", 0.677, 0.9026, 0.3986], ["O", 0.8693, 0.3817, 0.4758], ["Ga", 0.2368, 0.9429, 0.6187], ["O", 0.8502, 0.2345, 0.6404], ["O", 0.1268, 0.7667, 0.5965], ["Sn", 0.6589, 0.6235, 0.6013], ["O", 0.2079, 0.6635, 0.7045], ["O", 0.2014, 0.6828, 0.4974], ["O", 0.2737, 0.0797, 0.8147], ["Sn", 0.1689, 0.8681, 0.3613], ["Ga", 0.9524, 0.1925, 0.7526], ["O", 0.1086, 0.3053, 0.5631], ["Ga", 0.1873, 0.672, 0.8346], ["Sn", 0.7206, 0.0461, 0.6588], ["Ga", 0.4503, 0.1212, 0.6894], ["Ga", 0.8981, 0.2251, 0.3578], ["O", 0.1952, 0.0742, 0.3728], ["O", 0.679, 0.0088, 0.5761], ["O", 0.0156, 0.7275, 0.3113], ["Ga", 0.9757, 0.5536, 0.339], ["O", 0.3509, 0.4471, 0.516], ["O", 0.4182, 0.3856, 0.4168], ["O", 0.1086, 0.6593, 0.3916], ["Sn", 0.7219, 0.9262, 0.3192], ["O", 0.3763, 0.7872, 0.2564], ["O", 0.0214, 0.8527, 0.8471], ["O", 0.874, 0.7641, 0.5871], ["O", 0.7938, 0.3995, 0.7128], ["O", 0.4072, 0.3863, 0.8276], ["O", 0.2895, 0.2342, 0.2638], ["O", 0.2849, 0.8287, 0.7885], ["O", 0.591, 0.644, 0.8393], ["Ga", 0.4097, 0.4003, 0.6884], ["O", 0.8788, 0.1396, 0.5043], ["Sn", 0.0718, 0.0156, 0.8039], ["Sn", 0.2915, 0.4651, 0.5904], ["O", 0.8287, 0.8671, 0.4798], ["O", 0.573, 0.1607, 0.636], ["Sn", 0.0764, 0.2565, 0.4841], ["O", 0.7335, 0.7091, 0.6769], ["Ga", 0.7536, 0.4509, 0.5062], ["O", 0.8289, 0.2981, 0.82], ["Sn", 0.818, 0.9534, 0.5471], ["O", 0.1524, 0.4534, 0.4596], ["Ga", 0.2041, 0.0759, 0.5291], ["Sn", 0.7563, 0.3383, 0.6267], ["O", 0.2997, 0.9814, 0.3036], ["O", 0.3189, 0.9404, 0.6794], ["O", 0.4445, 0.8209, 0.4614], ["O", 0.525, 0.1379, 0.2523], ["O", 0.4023, 0.6227, 0.3681], ["Sn", 0.4202, 0.5774, 0.7994], ["Sn", 0.3153, 0.8869, 0.4888], ["O", 0.3298, 0.1094, 0.5853], ["Sn", 0.7369, 0.5435, 0.7092], ["O", 0.0362, 0.5378, 0.8941], ["O", 0.3686, 0.6647, 0.5632], ["O", 0.6362, 0.4137, 0.4507], ["O", 0.2696, 0.306, 0.6357], ["O", 0.4093, 0.9344, 0.5615], ["Ga", 0.3451, 0.9642, 0.838], ["O", 0.6416, 0.5199, 0.5358], ["Ga", 0.5132, 0.4733, 0.48], ["O", 0.2614, 0.5663, 0.8354], ["O", 0.4695, 0.5361, 0.6333], ["O", 0.6431, 0.7771, 0.5712], ["Ga", 0.1856, 0.4872, 0.7109], ["O", 0.9204, 0.6166, 0.4953], ["Ga", 0.9965, 0.7521, 0.5436], ["Ga", 0.9626, 0.7308, 0.7922], ["O", 0.0521, 0.1615, 0.7046], ["O", 0.3359, 0.9391, 0.4102], ["O", 0.919, 0.4988, 0.5963], ["Sn", 0.6203, 0.4884, 0.8329], ["O", 0.8471, 0.1131, 0.3006], ["Ga", 0.5123, 0.8385, 0.5843], ["O", 0.5789, 0.297, 0.8039], ["O", 0.7902, 0.5883, 0.7862], ["O", 0.1432, 0.8959, 0.51], ["O", 0.154, 0.4835, 0.6382], ["Ga", 0.5041, 0.1294, 0.5541], ["Sn", 0.6482, 0.1595, 0.7992], ["O", 0.2299, 0.8204, 0.8853], ["Sn", 0.067, 0.6103, 0.6453], ["O", 0.9488, 0.6726, 0.687], ["Ga", 0.7669, 0.1957, 0.4741], ["O", 0.5296, 0.8809, 0.6594], ["O", 0.1927, 0.1739, 0.4731], ["O", 0.3822, 0.2254, 0.7141], ["O", 0.3136, 0.4543, 0.735], ["O", 0.5533, 0.4811, 0.7383], ["O", 0.5103, 0.0535, 0.7435], ["Ga", 0.6874, 0.7692, 0.4345], ["Ga", 0.627, 0.4301, 0.3785], ["O", 0.0062, 0.8417, 0.4054], ["O", 0.7648, 0.0971, 0.74], ["O", 0.5516, 0.9576, 0.3295], ["O", 0.8851, 0.9021, 0.3385], ["Sn", 0.9292, 0.8434, 0.6662], ["O", 0.1099, 0.9894, 0.6454], ["O", 0.5351, 0.6438, 0.4671], ["O", 0.8631, 0.9861, 0.6356], ["Sn", 0.3484, 0.19, 0.4223], ["Ga", 0.8656, 0.7256, 0.3548], ["Sn", 0.5555, 0.9865, 0.408], ["O", 0.0274, 0.3809, 0.7458], ["Sn", 0.4287, 0.204, 0.2963], ["O", 0.0272, 0.6112, 0.7944], ["Ga", 0.0116, 0.0136, 0.3901], ["Ga", 0.4014, 0.2499, 0.7875], ["O", 0.0043, 0.1716, 0.4054], ["O", 0.6662, 0.4576, 0.6376], ["O", 0.0337, 0.0503, 0.5562], ["O", 0.9869, 0.4041, 0.3441], ["Sn", 0.3934, 0.8369, 0.7234], ["O", 0.6743, 0.2896, 0.5493], ["O", 0.9795, 0.8744, 0.7466], ["O", 0.4773, 0.7431, 0.7563], ["O", 0.0069, 0.1393, 0.8134], ["Sn", 0.0391, 0.5504, 0.4576], ["O", 0.544, 0.424, 0.3126], ["Sn", 0.3509, 0.6203, 0.4815], ["O", 0.3806, 0.5115, 0.2544], ["O", 0.8129, 0.5344, 0.3611], ["O", 0.3777, 0.1101, 0.4898], ["Ga", 0.4409, 0.9601, 0.2756], ["H", 0.2012, 0.1539, 0.2651], ["H", 0.3312, 0.4134, 0.2572], ["H", 0.3353, 0.6322, 0.3479], ["H", 0.3041, 0.7517, 0.2308], ["H", 0.9414, 0.5113, 0.889], ["H", 0.1473, 0.8242, 0.891], ["H", 0.0396, 0.4549, 0.8951], ["H", 0.7381, 0.5509, 0.9208]]}, "definitions": "The barrier for holes is the channel's valence edge less the insulator's, and that for electrons is the insulator's conduction edge less the channel's. By our own rule, the glass's valence edge passes over one filled level for every 20 anions, which in oxides usually puts it 0.2 to 0.7 eV under the highest, and with nitrogen can put it further. Its conduction edge passes over up to as many empty levels that are spread over fewer than ten atoms.", "run_times": ["r²SCAN and HSE06 on the channel in our DFT code, 2 runs (3 to 12 atoms): 24 to 45 s each on 16 vCPUs (AMD EPYC, Intel Xeon).", "melt, quench and vibrations of the glass with PET-MAD, 6 runs (121 atoms): 1,995 to 3,324 s each on 4 vCPUs (AMD EPYC).", "r²SCAN relaxation of the glass in our DFT code, 6 runs (121 atoms): 168 to 764 s each on 16 vCPUs (AMD EPYC, Intel Xeon).", "levels of the glass in our DFT code, once with HSE06 and twice with dielectric-dependent PBE0, 6 runs (121 atoms): 390 to 684 s each on 16 vCPUs (AMD EPYC, Intel Xeon).", "melt and quench of the film with PET-MAD, 16 runs (144 atoms): 1,866 to 4,532 s each on 4 vCPUs (AMD EPYC).", "relaxation of the sheet on the film with PET-MAD and D3, 16 runs (180 atoms): 443 to 1,261 s each on 4 vCPUs (AMD EPYC).", "r²SCAN+rVV10 relaxation of the stack in our DFT code, 16 runs (180 atoms): 93 to 167 s each on 16 vCPUs (AMD EPYC, Intel Xeon)."]}